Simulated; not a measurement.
{"formula": "Ba2ScHO3", "space_group": "I4mm", "property": "lattice thermal conductivity", "of": {"temperature_K": 300}, "method": {"name": "the phonons' Boltzmann equation with three-phonon, four-phonon and isotope scattering, and wave-like tunnelling between branches, on forces from r²SCAN", "program": "The DFT code, phono3py 4.13 and FourPhonon 1.3, with our own scripts for the force constants", "known_error": "In our test of r²SCAN near 300 K on 44 crystals that are bonded in three dimensions, it lay typically 13% above single crystals' measured values and 50% above polycrystals', and one in ten was off by a factor of 2. None of those was a metal or a magnet, or held hydrogen."}, "notes": ["The crystal is taken as perfectly ordered, and any mixing of its elements on one kind of site, as in a solid solution, would usually lower the conductivity, and greatly if their masses differ widely.", "The conductivity is a mean over directions, for the perfect lattice as it is at 0 K, whether or not that survives to this temperature.", "The force constants were fitted to the forces in 148 randomly displaced supercells, with Born charges found by perturbation theory with r²SCAN.", "The strongest bonds set the cubic forces' share, which says little of a loosely held atom.", "The carriers' medians are weighted by the heat that each mode carries, and that of the free path needn't be the product of the other two. These medians follow whichever modes still carry the heat, so more scattering can raise them.", "Branches are counted from the lowest at each wavevector.", "The phonons' mesh has 1,690 wavevectors, and a listed mode's share of the heat is that of all its equivalent wavevectors together. The modes nearest Γ also stand for the longer waves that the mesh misses, so their shares, and those of the lowest frequencies, depend on the mesh.", "Tunnelling between branches is in the conductivity, and is left out of the shares of the heat and of the medians.", "Hydrogen's zero-point motion is large, and its effect on the force constants is left out. In our test, r²SCAN gave LiH 1.5 times its measured conductivity, and NaH 3 times a pressed pellet's.", "An element's sites are numbered in the order in which the structure lists them.", "Wavevectors q are in the reciprocal axes of the conventional cell.", "The remaining notes are on the crystal's structure and ground state.", "The gap in r²SCAN is typically 20 to 30% too narrow, by our tests."], "caution": "The crystal's structure or ground state is in some doubt; see the notes after the results.", "structure": {"cell": {"a": 4.154, "c": 13.579}, "sites": [["Ba", "2a", 0, 0, 0], ["Ba", "2a", 0, 0, 0.2732], ["Sc", "2a", 0, 0, 0.6243], ["O", "2a", 0, 0, 0.4756], ["O", "4b", 0, 0.5, 0.1433], ["H", "2a", 0, 0, 0.7999]], "relaxed_in": "r²SCAN", "starting_structure": "a calculated one, made by putting other elements into a structure from the Materials Project or the Crystallography Open Database and relaxing it with the learned potential PET-OMat"}, "values": {"conductivity_W_per_m_K": 5.3, "conductivity_by_axis_W_per_m_K": {"a": 6.3, "b": 6.3, "c": 3.4}, "isotopically_pure_conductivity_W_per_m_K": 5.3, "conductivity_in_100_nm_grains_W_per_m_K": 3.1, "conductivity_by_axis_within_one_100_nm_grain_W_per_m_K": {"a": 3.9, "b": 3.9, "c": 1.6}, "frequency_below_which_heat_is_carried_in_100_nm_grains_cm-1": {"50%": 67, "90%": 340}, "percent_of_heat_by_the_lowest_three_branches_in_100_nm_grains": 58, "lattice_thermal_diffusivity_mm2_per_s": 2.7, "isochoric_heat_capacity_MJ_per_m3_K": 1.97, "heat_carriers": {"median_free_path_nm": 59, "median_speed_km_per_s": 2.7, "median_lifetime_ps": 21, "percent_of_heat_capacity_that_carries_half_the_heat": 0.57}, "frequency_below_which_heat_is_carried_cm-1": {"50%": 47, "90%": 301}, "percent_of_heat_by_frequency_cm-1": {"0 to 50": 55, "50 to 100": 23, "100 to 150": 4, "150 to 200": 1, "200 to 250": 3, "250 to 300": 4, "300 to 350": 5, "350 to 400": 1, "over 400": 4}, "percent_of_heat_by_branch": {"1": 26, "2": 27, "3": 22, "4": 2, "5": 4, "6": 1, "7 to 21": 18}, "modes_that_carry_the_most_heat": [{"branch": 3, "at": "q = (1/13, 0, 0)", "equivalent_wavevectors": 4, "frequency_cm-1": 34, "speed_km_per_s": 5.2, "lifetime_ps": 56, "percent_of_heat": 5.1}, {"branch": 3, "at": "q = (1/13, 0, 1/5)", "equivalent_wavevectors": 8, "frequency_cm-1": 39, "speed_km_per_s": 4.9, "lifetime_ps": 41, "percent_of_heat": 5.0}, {"branch": 2, "at": "q = (1/13, 0, 1/5)", "equivalent_wavevectors": 8, "frequency_cm-1": 25, "speed_km_per_s": 3.2, "lifetime_ps": 87, "percent_of_heat": 4.6}, {"branch": 2, "at": "q = (1/13, 0, 0)", "equivalent_wavevectors": 4, "frequency_cm-1": 22, "speed_km_per_s": 3.4, "lifetime_ps": 97, "percent_of_heat": 3.7}, {"branch": 1, "at": "q = (1/13, 0, 0)", "equivalent_wavevectors": 4, "frequency_cm-1": 15, "speed_km_per_s": 2.5, "lifetime_ps": 120, "percent_of_heat": 2.6}, {"branch": 3, "at": "q = (1/13, 1/13, 1/5)", "equivalent_wavevectors": 8, "frequency_cm-1": 52, "speed_km_per_s": 4.9, "lifetime_ps": 22, "percent_of_heat": 2.5}, {"branch": 1, "at": "q = (1/13, 0, 1/5)", "equivalent_wavevectors": 8, "frequency_cm-1": 23, "speed_km_per_s": 2.9, "lifetime_ps": 57, "percent_of_heat": 2.4}, {"branch": 2, "at": "q = (1/13, 1/13, 1/5)", "equivalent_wavevectors": 8, "frequency_cm-1": 29, "speed_km_per_s": 2.8, "lifetime_ps": 59, "percent_of_heat": 2.2}], "heat_capacity_weighted_anharmonic_linewidth_percent_of_frequency": 3.2, "cubic_forces_at_classical_thermal_displacements_percent_of_harmonic": 14, "four_phonon_percent_of_heat_carrying_phonons_scattering": 9, "tunnelling_percent_of_conductivity": 3}, "ground_state": {"method": "r²SCAN", "program": "dft", "energy_above_hull_meV_per_atom": 12, "magnetic_order": "none"}, "notes_on_the_results": {"notes": ["The conductivity would be 11% higher without four-phonon scattering, and 1% lower in the relaxation-time approximation.", "Our own correction for the longest sound waves, which phono3py's mesh samples poorly, gives 14% of the conductivity.", "The grains' walls are taken to scatter every phonon. The conductivity in grains includes 0.18 W/(m K) of tunnelling, which was calculated again with the walls' scattering added to the modes' widths. The values by axis within one grain include tunnelling.", "Tunnelling isn't calculated again for the mean values without four-phonon scattering and with one isotope of each element, but is held at 0.18 W/(m K).", "By the fitted force constants, the lowest optical mode at Γ is 84 cm⁻¹, moving the atoms mostly perpendicular to c, with 97% of its kinetic energy on Ba (56% on Ba1 and 41% on Ba2); and the lowest mode of the waves that double the cell, at the zone-boundary point q = (0, 0, 1), is 43 cm⁻¹, moving the atoms mostly perpendicular to c, with 76% of its kinetic energy on Ba (45% on Ba1 and 31% on Ba2), 12% on Sc and 12% on O. A mode can be low because its atoms are heavy, so these shares needn't show which atom is held most loosely.", "A separate calculation of its harmonic spectrum, by frozen waves, found no imaginary mode at its own wavevectors.", "The remaining notes are on the crystal's structure and ground state.", "The crystal lies 12 meV per atom above another structure of this formula, one built by analogy with a form of Ba₂ScO₃F, in space group P4/nmm."]}, "run_times": {"this_property": ["Drawing of randomly displaced supercells: 1 s on 4 vCPUs (AMD EPYC).", "r²SCAN single point, 152 runs: from 8 s (21 atoms, 6 k-points) to 44 s (35 atoms, 12 k-points) on 4 vCPUs (Intel Xeon), summing to 46 min.", "r²SCAN DFPT permittivity and Born charges with their ground state (7 atoms, 72 k-points, further k-points of its own for the field's response): 17 s on 4 vCPUs (Intel Xeon).", "phono3py and FourPhonon, phonon Boltzmann transport with three-phonon scattering and randomly sampled four-phonon processes, after a fit of force constants to given forces (7 atoms, 1,690 three-phonon q-points): 3.9 min on 16 vCPUs (Intel Xeon).", "Together these used 4.1 vCPU-hours."]}}